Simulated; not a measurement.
{"formula": "Cs2AgRhBr6", "space_group": "Fm-3m", "property": "spin–orbit splittings at the band edges", "method": {"name": "r²SCAN with spin–orbit coupling", "program": "dft", "known_error": "In our tests on 11 semiconductors with no atom heavier than tellurium, r²SCAN's split-off energies were typically 5% under the measured ones (in Carrier and Wei, arXiv:cond-mat/0403409), while its gaps are usually too narrow, and its spin splittings have had only one test against measurement (Sakano et al., arXiv:1205.3005)."}, "notes": ["The bands, and so the gap, were made self-consistent with spin–orbit coupling, with no atom moved.", "The crystal has an inversion, which with time reversal keeps every level twofold, so no band's spins are split.", "The remaining notes are on the crystal's structure and ground state.", "r²SCAN+rVV10 puts Cu's and Ag's filled d levels too high, so such a compound's gap is typically 1 to 2 eV too narrow, and can close."], "structure": {"cell": {"a": 10.606}, "sites": [["Cs", "8c", 0.25, 0.25, 0.25], ["Ag", "4a", 0, 0, 0], ["Rh", "4b", 0.5, 0.5, 0.5], ["Br", "24e", 0.2626, 0, 0]], "relaxed_in": "r²SCAN+rVV10", "starting_structure": "a calculated one from the Alexandria database"}, "values": {"r²SCAN_gap_without_the_coupling_eV": 0.62, "r²SCAN_gap_with_the_coupling_eV": 0.51, "valence_top_at": "X", "conduction_bottom_at": "X", "valence_spin_splitting_meV": 0, "valence_spin_splitting_coefficient_α_eV_Å": 0, "conduction_spin_splitting_meV": 0, "conduction_spin_splitting_coefficient_α_eV_Å": 0}, "ground_state": {"method": "r²SCAN+rVV10", "program": "dft", "energy_above_hull_meV_per_atom": 10, "magnetic_order": "none"}, "notes_on_the_results": {"notes": ["Without the coupling, neither edge is a threefold level that lies clear of the other bands, so no split-off energy is given."]}, "run_times": {"this_property": ["r²SCAN single point, 2 runs (10 atoms): 6 s (3×3×3 k-mesh) and 9 s (5×5×5 k-mesh) on 4 vCPUs (Intel Xeon).", "r²SCAN single point with band energies, 2 runs (10 atoms, 5×5×5 k-mesh): 9 s (bands at 11 k-points) and 18 s (bands at 33 k-points) on 4 vCPUs (Intel Xeon).", "r²SCAN+SOC single point with band energies (10 atoms, 4×4×4 k-mesh, with a search for the band edges over many further k-points): 11 s on 16 vCPUs (Intel Xeon).", "Together these used 5.7 vCPU-minutes."]}}